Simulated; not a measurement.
{"formula": "RbIF8", "space_group": "P4/nmm", "property": "spin–orbit splittings at the band edges", "method": {"name": "r²SCAN with spin–orbit coupling", "program": "dft", "known_error": "In our tests on 11 semiconductors with no atom heavier than tellurium, r²SCAN's split-off energies were typically 5% under the measured ones (in Carrier and Wei, arXiv:cond-mat/0403409), while its gaps are usually too narrow, and its spin splittings have had only one test against measurement (Sakano et al., arXiv:1205.3005)."}, "notes": ["The bands, and so the gap, were made self-consistent with spin–orbit coupling, with no atom moved.", "The crystal has an inversion, which with time reversal keeps every level twofold, so no band's spins are split.", "Coordinates of k are in the reciprocal axes of the conventional cell.", "The remaining notes are on the crystal's structure and ground state.", "The gap of a halide in r²SCAN is typically 25 to 35% too narrow, by our tests."], "structure": {"origin_choice": 2, "cell": {"a": 7.538, "c": 5.058}, "sites": [["Rb", "2a", 0.75, 0.25, 0], ["I", "2c", 0.25, 0.25, 0.3869], ["F", "8i", 0.25, 0.0356, 0.5878], ["F", "8j", 0.099, 0.099, 0.1788]], "relaxed_in": "r²SCAN", "starting_structure": "a guess, made by putting other elements into another crystal's structure, and relaxing or resizing it with learned potentials"}, "values": {"r²SCAN_gap_without_the_coupling_eV": 2.46, "r²SCAN_gap_with_the_coupling_eV": 2.47, "valence_top_at": "near k = (0, 0, 0.33)", "conduction_bottom_at": "Γ", "valence_spin_splitting_meV": 0, "valence_spin_splitting_coefficient_α_eV_Å": 0, "conduction_spin_splitting_meV": 0, "conduction_spin_splitting_coefficient_α_eV_Å": 0}, "ground_state": {"method": "r²SCAN", "program": "dft", "energy_above_hull_meV_per_atom": 0, "magnetic_order": "none"}, "notes_on_the_results": {"notes": ["Without the coupling, neither edge is a threefold level that lies clear of the other bands, so no split-off energy is given."]}, "run_times": {"this_property": ["r²SCAN+SOC single point with band energies (20 atoms, 45 k-points, with a search for the band edges over many further k-points): 8 s on 16 vCPUs (AMD EPYC)."]}}